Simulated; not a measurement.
{"formula": "La6Mg23Sb", "space_group": "Fm-3m", "property": "Mössbauer parameters", "of": {"nucleus": "121Sb"}, "method": {"name": "r²SCAN", "program": "dft", "known_error": "In our tests its isomer shifts missed 16 measured ones by 0.5 mm/s on average, and its quadrupole couplings missed 83 measured ones of various elements, three of them Sb's, by 10% in the median."}, "notes": ["The parameters are for atoms at rest. Velocities are for the γ ray of 37.13 keV.", "The isomer shift is against InSb, from the density at the nucleus by a straight line that is fitted to the measured shifts of 16 sites. In our tests that line put InSb itself at +0.47 mm/s, and not at zero. How well it ranks similar crystals hasn't been tested.", "The values leave out spin–orbit coupling."], "structure": {"cell": {"a": 14.712}, "sites": [["La", "24e", 0.2832, 0, 0], ["Mg", "4a", 0, 0, 0], ["Mg", "24d", 0, 0.25, 0.25], ["Mg", "32f", 0.1239, 0.1239, 0.1239], ["Mg", "32f", 0.328, 0.328, 0.328], ["Sb", "4b", 0.5, 0.5, 0.5]], "relaxed_in": "r²SCAN", "starting_structure": "a measured one from the Crystallography Open Database"}, "values": {"sites": {"Sb": {"isomer_shift_mm_per_s": 0.86, "quadrupole_coupling_mm_per_s": 0}}}, "ground_state": {"method": "r²SCAN", "program": "dft", "energy_above_hull_meV_per_atom": 0, "magnetic_order": "none"}, "notes_on_the_results": {"notes": ["By Löwdin's projections, Sb's valence shell holds 1.55 s and 3.83 p electrons. These counts move charge from anions to cations, so they compare only between sites with like neighbours, and to about 0.03 electron. In a few test crystals an s electron was worth about −19 mm/s of shift, and a p electron +1."]}, "run_times": {"this_property": ["r²SCAN single point with electric field gradients (30 atoms, 5×5×5 k-mesh): 9 s on 16 vCPUs (AMD EPYC).", "r²SCAN single point with electric field gradients (30 atoms, 4×4×4 k-mesh): 29 s on 4 vCPUs (AMD EPYC).", "r²SCAN single point (30 atoms, 5×5×5 k-mesh): 19 s on 16 vCPUs (AMD EPYC).", "Together these used 9.4 vCPU-minutes."]}}